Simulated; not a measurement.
{"series": "Ions by the loss of NMe2 from SnClₙ(NMe2)2, in the gas", "what_changes": "the number of Cl ligands, n", "about": "These values are gathered from the members' own records, and the series may have further members that aren't given here. A pair of members is compared in the methods that have both. The methods disagree on it if two put it in opposite orders, each by more than any stated margin, and it's otherwise too close to tell if one is within that margin. Signs are counted likewise. A percentage is null where the mean size is within the margin. Agreement between methods doesn't show that they're right.", "quantities": [{"quantity": "the threshold at 0 K of dissociative attachment, with the electron on what is lost, in eV", "methods_and_checks": ["A threshold is the least energy that an electron has to bring for the parts at rest, with no barrier or resonance calculated, and a negative one means that the step gives out energy. Single points in PySCF, in a triple-zeta basis with diffuse functions (quadruple zeta for CCSD(T)), on ωB97X-D3(BJ) structures, with a shared spin–orbit shift and, unless the value is vertical, zero-point energy. A member may never have been made. Each ion has the lowest form that any start reached. Other isomers weren't searched for, and may lie lower. Thresholds of attachment aren't checked against measurements."], "members": [{"member": "e⁻ + Sn(NMe2)2 → Sn(NMe2) + NMe2⁻", "ωB97M-V": 2.05, "PBE0-D3(BJ)": 2.01, "r²SCAN-D4": 1.94, "B2GP-PLYP-D3(BJ)": 2.11, "CCSD(T)": 2.11}, {"member": "e⁻ + SnCl(NMe2)2 → SnCl(NMe2) + NMe2⁻", "ωB97M-V": 0.18, "PBE0-D3(BJ)": 0.3, "r²SCAN-D4": 0.34, "B2GP-PLYP-D3(BJ)": 0.19}, {"member": "e⁻ + SnCl2(NMe2)2 → SnCl2(NMe2) + NMe2⁻", "ωB97M-V": 1.67, "PBE0-D3(BJ)": 1.55, "r²SCAN-D4": 1.32, "B2GP-PLYP-D3(BJ)": 1.71}], "agreement": {"margin": 0.05, "all methods": {"on_each_member's_sign": {"agree": 3, "disagree": 0}, "on_each_pair's_order": {"agree": 3, "disagree": 0}}, "PBE0-D3(BJ) against ωB97M-V": {"on_each_member's_sign": {"agree": 3, "disagree": 0}, "on_each_pair's_order": {"agree": 3, "disagree": 0}, "mean_difference": -0.0133, "mean_absolute_difference_as_percent_of_the_mean_size": 7.2, "mean_absolute_difference_in_changes_between_members_as_percent_of_their_mean_size": 12.8}, "r²SCAN-D4 against ωB97M-V": {"on_each_member's_sign": {"agree": 3, "disagree": 0}, "on_each_pair's_order": {"agree": 3, "disagree": 0}, "mean_difference": -0.1, "mean_absolute_difference_as_percent_of_the_mean_size": 15.9, "mean_absolute_difference_in_changes_between_members_as_percent_of_their_mean_size": 27.3}, "B2GP-PLYP-D3(BJ) against ωB97M-V": {"on_each_member's_sign": {"agree": 3, "disagree": 0}, "on_each_pair's_order": {"agree": 3, "disagree": 0}, "mean_difference": 0.0367, "mean_absolute_difference_as_percent_of_the_mean_size": 2.8, "mean_absolute_difference_in_changes_between_members_as_percent_of_their_mean_size": 2.7}}}, {"quantity": "the threshold at 0 K of dissociative ionisation, in eV", "methods_and_checks": ["A threshold is the least energy that an electron has to bring for the parts at rest, with no barrier or resonance calculated, and a negative one means that the step gives out energy. Single points in PySCF, in a triple-zeta basis with diffuse functions (quadruple zeta for CCSD(T)), on ωB97X-D3(BJ) structures, with a shared spin–orbit shift and, unless the value is vertical, zero-point energy. A member may never have been made. Each ion has the lowest form that any start reached. Other isomers weren't searched for, and may lie lower. The check that follows covers only the members that are marked as within it. On 16 measured thresholds of dissociative ionisation (of halomethanes, three hydrides and three carbonyls), ωB97M-V is off by a mean of 0.25 eV (2.1%), which passes the limit of 3% that was set beforehand, as do its trends."], "members": [{"member": "e⁻ + Sn(NMe2)2 → Sn(NMe2)⁺ + NMe2 + 2 e⁻", "ωB97M-V": 8.84, "PBE0-D3(BJ)": 8.76, "r²SCAN-D4": 8.75, "B2GP-PLYP-D3(BJ)": 8.82, "CCSD(T)": 8.93}, {"member": "e⁻ + SnCl(NMe2)2 → SnCl(NMe2)⁺ + NMe2 + 2 e⁻", "note": "SnCl(NMe2)⁺ keeps 1 imaginary mode, of up to 70i cm⁻¹, which pushing the atoms that way didn't remove.", "ωB97M-V": 8.5, "PBE0-D3(BJ)": 8.45, "r²SCAN-D4": 8.47, "B2GP-PLYP-D3(BJ)": 8.57}, {"member": "e⁻ + SnCl2(NMe2)2 → SnCl2(NMe2)⁺ (rearranged) + NMe2 + 2 e⁻", "note": "SnCl2(NMe2)⁺ has 1 new Cl–N contact at a bonding distance (1.75 Å). So this value isn't comparable with an intact ion's. In ωB97M-V the form found of SnCl2(NMe2)⁺ lies 1.09 eV above SnCl2 and NMe2⁺ (rearranged), so it's at best metastable, and a loose complex of those would be lower.", "ωB97M-V": 10.01, "PBE0-D3(BJ)": 9.91, "r²SCAN-D4": 9.86, "B2GP-PLYP-D3(BJ)": 10.01}], "agreement": {"margin": 0.05, "all methods": {"on_each_member's_sign": {"agree": 3, "disagree": 0}, "on_each_pair's_order": {"agree": 3, "disagree": 0}}, "PBE0-D3(BJ) against ωB97M-V": {"on_each_member's_sign": {"agree": 3, "disagree": 0}, "on_each_pair's_order": {"agree": 3, "disagree": 0}, "mean_difference": -0.0767, "mean_absolute_difference_as_percent_of_the_mean_size": 0.8, "mean_absolute_difference_in_changes_between_members_as_percent_of_their_mean_size": 3.3}, "r²SCAN-D4 against ωB97M-V": {"on_each_member's_sign": {"agree": 3, "disagree": 0}, "on_each_pair's_order": {"agree": 3, "disagree": 0}, "mean_difference": -0.09, "mean_absolute_difference_as_percent_of_the_mean_size": 1.0, "mean_absolute_difference_in_changes_between_members_as_percent_of_their_mean_size": 7.9}, "B2GP-PLYP-D3(BJ) against ωB97M-V": {"on_each_member's_sign": {"agree": 3, "disagree": 0}, "on_each_pair's_order": {"agree": 3, "disagree": 0}, "mean_difference": 0.0167, "mean_absolute_difference_as_percent_of_the_mean_size": 0.3, "mean_absolute_difference_in_changes_between_members_as_percent_of_their_mean_size": 6.0}}}, {"quantity": "the threshold at 0 K of dissociative attachment, with the electron on what remains, in eV", "methods_and_checks": ["A threshold is the least energy that an electron has to bring for the parts at rest, with no barrier or resonance calculated, and a negative one means that the step gives out energy. Single points in PySCF, in a triple-zeta basis with diffuse functions (quadruple zeta for CCSD(T)), on ωB97X-D3(BJ) structures, with a shared spin–orbit shift and, unless the value is vertical, zero-point energy. A member may never have been made. Each ion has the lowest form that any start reached. Other isomers weren't searched for, and may lie lower. Thresholds of attachment aren't checked against measurements."], "members": [{"member": "e⁻ + Sn(NMe2)2 → Sn(NMe2)⁻ + NMe2", "ωB97M-V": 1.89, "PBE0-D3(BJ)": 1.7, "r²SCAN-D4": 1.58, "B2GP-PLYP-D3(BJ)": 1.99, "CCSD(T)": 1.96}, {"member": "e⁻ + SnCl(NMe2)2 → SnCl(NMe2)⁻ + NMe2", "ωB97M-V": -0.23, "PBE0-D3(BJ)": -0.18, "r²SCAN-D4": -0.16, "B2GP-PLYP-D3(BJ)": -0.13}, {"member": "e⁻ + SnCl2(NMe2)2 → SnCl2(NMe2)⁻ + NMe2", "ωB97M-V": -0.99, "PBE0-D3(BJ)": -1.02, "r²SCAN-D4": -1.17, "B2GP-PLYP-D3(BJ)": -0.95}], "agreement": {"margin": 0.05, "all methods": {"on_each_member's_sign": {"agree": 3, "disagree": 0}, "on_each_pair's_order": {"agree": 3, "disagree": 0}}, "PBE0-D3(BJ) against ωB97M-V": {"on_each_member's_sign": {"agree": 3, "disagree": 0}, "on_each_pair's_order": {"agree": 3, "disagree": 0}, "mean_difference": -0.0567, "mean_absolute_difference_as_percent_of_the_mean_size": 8.7, "mean_absolute_difference_in_changes_between_members_as_percent_of_their_mean_size": 8.3}, "r²SCAN-D4 against ωB97M-V": {"on_each_member's_sign": {"agree": 3, "disagree": 0}, "on_each_pair's_order": {"agree": 3, "disagree": 0}, "mean_difference": -0.14, "mean_absolute_difference_as_percent_of_the_mean_size": 18.0, "mean_absolute_difference_in_changes_between_members_as_percent_of_their_mean_size": 13.2}, "B2GP-PLYP-D3(BJ) against ωB97M-V": {"on_each_member's_sign": {"agree": 3, "disagree": 0}, "on_each_pair's_order": {"agree": 3, "disagree": 0}, "mean_difference": 0.08, "mean_absolute_difference_as_percent_of_the_mean_size": 7.7, "mean_absolute_difference_in_changes_between_members_as_percent_of_their_mean_size": 2.1}}}]}